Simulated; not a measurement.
{"formula": "NaPb2BiCl8", "space_group": "P2/m", "property": "electric field gradients and quadrupole couplings", "method": {"name": "r²SCAN+rVV10", "program": "dft", "known_error": "In our tests on 74 crystals, 83 quadrupole couplings of various elements lay typically 10% from the measured ones, and within 25% four times in five, though small ones can be far off."}, "notes": ["The gradients are for atoms at rest. Vzz is the tensor's principal value of largest size. A coupling is the size of eQVzz/h, for the isotope's tabulated quadrupole moment Q (Stone, IAEA, INDC(NDS)-0833, 2021, and for Bi arXiv:2503.19488). A site's number counts its element's sites in the structure's order. The gradients are calculated with harder PAW data than usual, which can change the gradients at elements other than Bi by about a tenth.", "Spin–orbit coupling is left out, which can move the gradients at and beside Pb and Bi. In our tests it moved some heavy elements' by next to nothing, and Bi's in Bi₂Se₃ by over half.", "The remaining notes are on the crystal's structure and ground state.", "Without spin–orbit coupling, the gap in r²SCAN+rVV10 of a compound of Pb, Bi or Po can be far wider than the real one, as it is in PbTe and Bi₂Te₃.", "With spin–orbit coupling a gap in r²SCAN+rVV10 is usually too narrow, so it needn't be nearer the real one than the gap without."], "structure": {"cell": {"a": 6.4, "b": 8.48, "c": 6.601, "beta": 90.06}, "sites": [["Na", "1a", 0, 0, 0], ["Pb", "2l", 0.5, 0.2414, 0.5], ["Bi", "1b", 0, 0.5, 0], ["Cl", "2m", 0.2517, 0, 0.6566], ["Cl", "2n", 0.231, 0.5, 0.6554], ["Cl", "4o", 0.2397, 0.2586, 0.1411]], "relaxed_in": "r²SCAN+rVV10", "starting_structure": "a calculated one from the Alexandria database"}, "values": {"sites": {"Na": {"Vzz_1e21_V_per_m2": 0.36, "asymmetry": 0.01, "isotope": "23Na", "quadrupole_coupling_size_MHz": 0.914, "highest_NQR_line_MHz": 0.457}, "Pb": {"Vzz_1e21_V_per_m2": -7.3, "asymmetry": 0.62}, "Bi": {"Vzz_1e21_V_per_m2": -5.88, "asymmetry": 0.1, "Vzz_axis": "along b", "isotope": "209Bi", "quadrupole_coupling_size_MHz": 60.0, "highest_NQR_line_MHz": 9.99}, "Cl1": {"Vzz_1e21_V_per_m2": -7.15, "asymmetry": 0.01, "isotope": "35Cl", "quadrupole_coupling_size_MHz": 14.1, "highest_NQR_line_MHz": 7.06}, "Cl2": {"Vzz_1e21_V_per_m2": 9.83, "asymmetry": 0.67, "isotope": "35Cl", "quadrupole_coupling_size_MHz": 19.4, "highest_NQR_line_MHz": 10.4}, "Cl3": {"Vzz_1e21_V_per_m2": 10.2, "asymmetry": 0.6, "isotope": "35Cl", "quadrupole_coupling_size_MHz": 20.1, "highest_NQR_line_MHz": 10.7}}}, "ground_state": {"method": "r²SCAN+rVV10", "program": "dft", "energy_above_hull_meV_per_atom": 46, "magnetic_order": "none"}, "notes_on_the_results": {"notes": ["By Löwdin's projections, Bi's p orbital along the axis of Vzz holds 0.61 electrons, and the two across it 0.59 each on average. These counts move charge from anions to cations, so they compare only between sites with like neighbours, and to about 0.03 electron. In our tests an imbalance of under 0.2 electron followed the gradient poorly."]}, "run_times": {"this_property": ["r²SCAN+rVV10 single point with electric field gradients (12 atoms, 96 k-points, 800 eV cutoff): 15 s on 16 vCPUs (Intel Xeon).", "r²SCAN+rVV10 single point (12 atoms, 96 k-points): 6 s on 16 vCPUs (AMD EPYC).", "Together these used 5.6 vCPU-minutes."]}}